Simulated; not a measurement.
{"what": "The passage of one P atom through monolayer h-BN with a single N vacancy.", "series": ["Non-metal atoms through monolayer h-BN with a single N vacancy (the atom changes)", "P atoms through openings in monolayer h-BN (the opening changes)"], "method": "Plane-wave PAW DFT in VASP 6.6.1, with Gaussian smearing of 0.01 eV, and a correction of the energy for the cell's dipole. Structures, and every value that names no other method, are from r²SCAN+rVV10 on Γ alone, at its own lattice constant. Structures, paths and vibrations are on quicker settings (450 eV, coarser grids and softer datasets), and the values under energies are single points at 500 eV. At each minimum and top the next lower total moment was tried too. So was the next higher, if the free guest and the empty sheet have that much, if moments were opposed, or if the gap for turning a spin was under 1.2 eV. Where a low-lying state had two or more unpaired electrons on separate atoms, one start with those opposed was tried as well. The values of HSE06+D3(BJ), rev-vdW-DF2, RPBE+D3(0) are single points at those structures, from r²SCAN+rVV10's lowest spin state and any of another total within 0.4 eV, and not their own minima or saddles. D3 is added by the library dftd3, with no three-body term. The periodic cell is neutral, with one guest, and the sheet free-standing, with no substrate or field. Spin is collinear, with no spin–orbit coupling. Energies are static, with no zero-point or thermal terms, except where they say so.", "search": "The learned potential PET-MAD-S 1.6 proposed the structures: it dropped the atom on up to ten spots of each face (or of one, where they're alike) and put it at 16 random places in the sheet, all within 2.3 Å of the defect's middle, and relaxed 11 ways through, of which 1 had its minima relaxed in DFT. The minima and tops given here were then relaxed in r²SCAN+rVV10, with every atom free and the cell fixed, by our own optimiser. A hop's images were roughly relaxed across it, each with a spring to its proposed place, and its saddle was then converged with no spring. A saddle's order was tested only in the guest's own vibrations. The atom was also dropped into the widest channel in r²SCAN+rVV10 itself, and straight over the potential's best landing if that lay within the sheet and no other drop had reached it. The path is the lowest over all those hops, which may be joined through copies by symmetry. Hops that looked far lower than the highest weren't climbed. No path was tried on which the atom stays behind in place of one of the sheet's, or carries one away, so a lower route may exist.", "lab_check": "This kind missed its only measured barrier: r²SCAN+rVV10 gives 4.2 eV for H through flat graphene, four times the 1.0 eV that one lab infers for it (Sun et al., arXiv:1912.09220), perhaps of another process. H's binding to graphene is within 3% of a value inferred from its lifetime on graphite, and Si's bond in graphene's vacancy within 4% of its imaged length. Six of seven observed sites or moments are right. The exception is H on h-BN, which is seen on B in a thin film, and here rests unbonded. Nothing is checked for the chalcogenides, or for a barrier at a defect.", "known_errors": "The search can miss a lower path or minimum. Two random cases that were searched again, harder and from another seed, gave the same within 1 meV, which is too few to say how often. The cell's size is still untested for atoms. The other functionals are at the main one's lattice constant, so part of their spread is strain. In graphene and h-BN, RPBE gains about 0.8 eV for each Å by which the sheet's bonds lengthen in all, which can be most of a low barrier, and rev-vdW-DF2 a third of that. ", "definitions": "A minimum counts if the guest has pulled none of the sheet's atoms from its place and lies within 3.1 Å of the defect's axis, or else only where no other was found. A landing is the lowest such one that an atom dropped from that side relaxed into, which can lie within the sheet, or any lower one on the paths at over 0.5 Å from the middle on that side, if the way from there has the same top. A barrier is the path's top over that landing, so it leaves out the energy to get away again afterwards. The binding energy is the free atom's and the empty sheet's, less that of the deepest minimum that counts, which needn't lie on the path. A height is over the sheet's middle plane, as that lies about the atom. ", "empty_sheet": {"cell": "B36N35", "lattice_constant_A": 2.498, "faces_are_alike": false, "widest_straight_channel_radius_to_the_nuclei_A": 1.39, "buckling_A": 0.51, "cell_moment_muB": {"r²SCAN+rVV10": 1.0, "HSE06+D3(BJ)": 1.0, "rev-vdW-DF2": 1.0, "RPBE+D3(0)": 1.0}, "gap_between_the_cells_levels_at_Γ_eV": {"r²SCAN+rVV10": 1.53, "HSE06+D3(BJ)": 1.85}, "about": "It was relaxed from the lowest form that an earlier search, in our DFT code, had found from starts near the plain cut. One whose atoms have hopped to other sites could be lower.", "largest_move_as_the_opening_relaxed_A": 0.36}, "free_atom_moment_muB": {"r²SCAN+rVV10": 3.0, "HSE06+D3(BJ)": 3.0, "rev-vdW-DF2": 3.0, "RPBE+D3(0)": 3.0}, "outcome": "In r²SCAN+rVV10 the top lies 5.0 eV under the free atom, so the barrier and any rate are only those of moving between two bound sites, and not of getting free. In r²SCAN+rVV10 the opening holds the atom 7.2 eV more tightly than the perfect sheet's face does, so getting away costs more than passing.", "energies": {"barrier_from_above_eV": {"r²SCAN+rVV10": 2.3, "HSE06+D3(BJ)": 2.18, "rev-vdW-DF2": 2.31, "RPBE+D3(0)": 2.52}, "barrier_from_below_eV": {"r²SCAN+rVV10": 2.3, "HSE06+D3(BJ)": 2.18, "rev-vdW-DF2": 2.31, "RPBE+D3(0)": 2.52}, "binding_energy_eV": {"r²SCAN+rVV10": 7.32, "HSE06+D3(BJ)": 7.57, "rev-vdW-DF2": 7.18, "RPBE+D3(0)": 6.82}, "top_over_the_free_atom_eV": {"r²SCAN+rVV10": -5.02, "HSE06+D3(BJ)": -5.39, "rev-vdW-DF2": -4.88, "RPBE+D3(0)": -4.3}, "deepest_minimum_over_an_adatom_on_the_perfect_sheet_eV": {"r²SCAN+rVV10": -7.18, "HSE06+D3(BJ)": -7.4, "rev-vdW-DF2": -7.02, "RPBE+D3(0)": -6.68}, "top_over_an_adatom_on_the_perfect_sheet_eV": {"r²SCAN+rVV10": -4.88, "HSE06+D3(BJ)": -5.23, "rev-vdW-DF2": -4.71, "RPBE+D3(0)": -4.16}}, "agreement": {"barrier_from_above": "The 4 functionals span 0.34 eV (15% of r²SCAN+rVV10's value), and agree on the sign.", "binding_energy": "The 4 functionals span 0.75 eV (10% of r²SCAN+rVV10's value), and agree on the sign.", "top_over_the_free_atom": "The 4 functionals span 1.09 eV (22% of r²SCAN+rVV10's value), and agree on the sign."}, "the_guest's_vibrations_per_cm": {"about": "Harmonic, and negative where imaginary. The sheet is held still, so the top's lowest, which is taken as the one along the path, can be real. Those under about 100, or 200 for H, are within the noise.", "at_the_landing_from_above": [363, 470, 470], "at_the_top": [-163, 707, 708]}, "what_zero_point_energy_would_add_to_the_barrier_eV": 0.01, "rates": {"about": "Passages a second of an atom at the upper landing, by harmonic transition-state theory with no tunnelling: the prefactor times exp(−barrier/kT). The prefactor has only the guest's own vibrations and zero-point energy, with the sheet held still and soft or imaginary modes taken as at least 50 cm⁻¹, so it's rough, by a factor of ten or more. It leaves out getting away on the far side, and the atom's leaving, pairing or etching the sheet by easier ways.", "at_25_C": {"log10_of_the_prefactor_per_s": 12.5, "log10_of_the_rate_per_s": {"r²SCAN+rVV10": -26.4, "HSE06+D3(BJ)": -24.3, "rev-vdW-DF2": -26.5, "RPBE+D3(0)": -30.1}, "spread_in_decades": 5.7}, "at_400_C": {"log10_of_the_prefactor_per_s": 12.6, "log10_of_the_rate_per_s": {"r²SCAN+rVV10": -4.6, "HSE06+D3(BJ)": -3.7, "rev-vdW-DF2": -4.6, "RPBE+D3(0)": -6.2}, "spread_in_decades": 2.5}}, "landing_from_above": {"height_A": 1.29, "nearest_neighbours_A": {"B": [1.88, 1.88, 1.88]}, "moment_in_the_guest's_paw_sphere_muB": 0.0, "guest_bader_charge_e": -0.47, "largest_move_of_a_sheet_atom_A": 1.07, "cell_moment_muB": 0, "gap_between_the_cells_levels_at_Γ_eV": {"r²SCAN+rVV10": 4.65, "HSE06+D3(BJ)": 5.34}}, "landing_from_below": {"height_A": -1.29, "nearest_neighbours_A": {"B": [1.88, 1.88, 1.88]}, "moment_in_the_guest's_paw_sphere_muB": 0.0, "guest_bader_charge_e": -0.46, "largest_move_of_a_sheet_atom_A": 0.87, "cell_moment_muB": 0, "gap_between_the_cells_levels_at_Γ_eV": {"r²SCAN+rVV10": 4.65, "HSE06+D3(BJ)": 5.34}}, "top_of_the_path": {"height_A": -0.03, "nearest_neighbours_A": {"B": [1.73, 1.73, 1.73]}, "moment_in_the_guest's_paw_sphere_muB": 0.0, "guest_bader_charge_e": -1.7, "largest_move_of_a_sheet_atom_A": 1.0, "cell_moment_muB": 0, "gap_between_the_cells_levels_at_Γ_eV": {"r²SCAN+rVV10": 4.36, "HSE06+D3(BJ)": 4.69}, "energy_of_deforming_the_sheet_alone_eV": 3.35}, "path": {"about": "From above to below, in r²SCAN+rVV10 on the quicker settings. Energies count from the landing from above, and the images' include the smearing's entropy. Images are only roughly relaxed, on springs, and can lie a few per cent over a saddle. Of two humps in a hop that mirror each other only one was climbed.", "steps": [{"minimum_eV": 0.0, "height_A": 1.29, "nearest_neighbours_A": {"B": [1.88, 1.88, 1.88]}}, {"hop": "climbed", "top_eV": 2.31, "images_height_A": [1.29, 0.84, 0.36, -0.03, -0.61, -1.03, -1.29], "images_eV": [0.0, 0.75, 1.92, 2.31, 1.6, 0.55, 0.0], "images_cell_moment_muB": [0.0, 0.0, 0.0, 0.0, 0.0, 0.0, 0.0]}, {"minimum_eV": 0.0, "height_A": -1.29, "nearest_neighbours_A": {"B": [1.88, 1.88, 1.88]}}], "crosses_this_far_from_the_axis_A": 0.0}, "structures": {"about": "Cartesian positions in Å, from r²SCAN+rVV10, of the guest and then of 24 of the sheet's atoms about its way.", "cell": [[14.99, 0.0, 0.0], [-7.495, 12.982, 0.0], [0.0, 0.0, 14.0]], "empty": ["B -1.09 0.70 0.12", "B -2.47 2.87 -0.01", "N -1.21 2.14 -0.03", "B 1.24 -3.60 -0.14", "B 0.00 -1.43 -0.36", "N 1.23 -2.14 -0.18", "B 1.09 0.70 0.12", "N 2.39 0.00 0.15", "B 0.00 2.91 -0.06", "N 1.21 2.14 -0.03", "N 0.00 4.34 -0.09", "B 2.47 -1.44 0.01", "N 3.73 -2.15 0.04", "B 3.68 0.71 0.13", "B 2.47 2.87 -0.01", "N 3.72 2.15 0.08", "N -3.73 -2.15 0.04", "B -3.68 0.71 0.13", "N -2.39 0.00 0.15", "N -3.72 2.15 0.08", "B -1.24 -3.60 -0.14", "N 0.00 -4.33 -0.16", "B -2.47 -1.44 0.01", "N -1.23 -2.14 -0.18"], "landing_from_above": ["P 0.00 0.00 1.70", "B -1.38 0.80 0.70", "B -2.51 2.90 0.09", "N -1.27 2.19 0.35", "B 1.26 -3.62 0.08", "B 0.00 -1.59 0.69", "N 1.26 -2.20 0.34", "B 1.38 0.80 0.70", "N 2.54 0.01 0.35", "B 0.00 2.89 0.28", "N 1.27 2.19 0.35", "N 0.00 4.32 0.06", "B 2.51 -1.45 0.28", "N 3.74 -2.16 0.06", "B 3.76 0.72 0.09", "B 2.51 2.90 0.09", "N 3.75 2.17 0.02", "N -3.74 -2.16 0.05", "B -3.76 0.72 0.08", "N -2.54 0.01 0.34", "N -3.75 2.17 0.01", "B -1.26 -3.62 0.07", "N 0.00 -4.33 0.01", "B -2.51 -1.45 0.27", "N -1.26 -2.20 0.34"], "landing_from_below": ["P 0.00 0.00 -1.69", "B -1.38 0.80 -0.69", "B -2.51 2.90 -0.08", "N -1.27 2.19 -0.34", "B 1.26 -3.62 -0.09", "B 0.00 -1.59 -0.70", "N 1.26 -2.20 -0.35", "B 1.38 0.80 -0.69", "N 2.54 0.01 -0.34", "B 0.00 2.89 -0.27", "N 1.27 2.19 -0.34", "N 0.00 4.32 -0.05", "B 2.51 -1.45 -0.28", "N 3.74 -2.16 -0.05", "B 3.76 0.72 -0.08", "B 2.51 2.90 -0.08", "N 3.75 2.17 -0.01", "N -3.74 -2.16 -0.06", "B -3.76 0.72 -0.08", "N -2.54 0.01 -0.34", "N -3.75 2.17 -0.01", "B -1.26 -3.62 -0.09", "N 0.00 -4.33 -0.02", "B -2.51 -1.45 -0.28", "N -1.26 -2.20 -0.35"], "top_of_the_path": ["P 0.00 0.00 0.41", "B -1.49 0.86 0.53", "B -2.55 2.95 0.15", "N -1.32 2.28 0.44", "B 1.28 -3.69 0.25", "B 0.00 -1.72 0.59", "N 1.32 -2.29 0.54", "B 1.49 0.86 0.56", "N 2.64 0.01 0.52", "B 0.00 2.93 0.35", "N 1.32 2.28 0.47", "N 0.00 4.35 0.07", "B 2.54 -1.47 0.43", "N 3.77 -2.18 0.16", "B 3.83 0.73 0.21", "B 2.55 2.95 0.18", "N 3.78 2.18 0.10", "N -3.77 -2.17 0.11", "B -3.83 0.73 0.16", "N -2.64 0.01 0.46", "N -3.78 2.18 0.05", "B -1.28 -3.68 0.23", "N 0.00 -4.37 0.14", "B -2.54 -1.47 0.39", "N -1.32 -2.28 0.52"]}, "run_times": ["r²SCAN+rVV10 relaxations of the perfect sheet's unit in VASP, at eight lattice constants (2 atoms): 412 s on 8 vCPUs (AMD EPYC).", "r²SCAN+rVV10 relaxation in VASP, with any trials of other spin states, 6 runs (71 to 72 atoms): 1,083 to 6,590 s each on 16 vCPUs (AMD EPYC, Intel Xeon).", "a search for resting places and paths, by the learned potential PET-MAD-S 1.6 (72 atoms): 412 s on 8 vCPUs (Intel Xeon).", "r²SCAN+rVV10 relaxation of one image across its path, in VASP, 5 runs (72 atoms): 226 to 754 s each on 16 vCPUs (AMD EPYC, Intel Xeon).", "r²SCAN+rVV10 search for a saddle in VASP, with the guest's vibrations and any trials of other spin states there (72 atoms): 1,159 s on 16 vCPUs (AMD EPYC).", "single points in VASP, with any trials of other spin states, by r²SCAN+rVV10, rev-vdW-DF2, RPBE+D3(0), 4 runs (71 to 72 atoms): 803 to 1,227 s each on 16 vCPUs (AMD EPYC, Intel Xeon).", "single points in VASP, with any trials of other spin states, by r²SCAN+rVV10, HSE06+D3(BJ), 4 runs (71 to 72 atoms): 370 to 615 s each on 32 vCPUs (AMD EPYC, Intel Xeon).", "single points in VASP, with any trials of other spin states, by r²SCAN+rVV10 (71 atoms): 909 s on 16 vCPUs (AMD EPYC).", "the guest's vibrations by finite differences, in r²SCAN+rVV10, in VASP (72 atoms): 322 s on 16 vCPUs (AMD EPYC).", "single points in VASP, with any trials of other spin states, by r²SCAN+rVV10, rev-vdW-DF2, RPBE+D3(0) (1 atoms): 434 s on 8 vCPUs (AMD EPYC).", "single points in VASP, with any trials of other spin states, by r²SCAN+rVV10, HSE06+D3(BJ) (1 atoms): 282 s on 8 vCPUs (AMD EPYC).", "single points in VASP, with any trials of other spin states, by r²SCAN+rVV10 (1 atoms): 112 s on 8 vCPUs (AMD EPYC)."]}